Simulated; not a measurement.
{"formula": "Fr4KCl5", "space_group": "Immm", "property": "relaxed structure and formation energy", "method": {"name": "r²SCAN+rVV10", "program": "dft", "known_error": "On compounds with a large volume per atom in our tests, it missed measured formation enthalpies by 0.06 eV per atom and volumes by 1.7% on average."}, "notes": ["A learned potential took the relaxation's first steps, and DFT finished it. No distortion of lower symmetry was looked for, except any that an order of spins or orbitals brings, so the crystal may be unstable against one.", "The values with spin–orbit coupling rest on a further run, with no atom moved. All the others leave it out.", "The hull is built from a list of measured and predicted phases of these elements, in the same method. Most of those were relaxed by a learned potential and then loosely by DFT, which in a few left the potential's cell as it was.", "A label such as Fr1 counts that element's sites, in the structure's order.", "The formation energy is relative to bcc Fr (a calculated form, as the solid has never been made), bcc K and Cl₂ molecules.", "Our list of phases has no other structure of this formula, so none was compared.", "Nearly all the compounds of Fr from which the hull is built are copies of like elements' compounds, so a missing competing phase is likelier than usual.", "Francium has no stable isotope, so this crystal is radioactive.", "The gap of a halide in r²SCAN+rVV10 is typically 25 to 35% too narrow, by our tests.", "With spin–orbit coupling a gap in r²SCAN+rVV10 is usually too narrow, so it needn't be nearer the real one than the gap without."], "values": {"formation_energy_eV_per_atom": -2.215, "energy_above_hull_meV_per_atom": 55, "band_gap_eV": 4.83, "gap_is_direct": true, "least_direct_gap_eV": 4.83, "density_g_per_cm3": 4.47, "volume_Å3_per_atom": 41.17, "magnetic_order": "none", "formation_energy_with_spin_orbit_eV_per_atom": -2.216, "band_gap_with_spin_orbit_eV": 4.67, "least_direct_gap_with_spin_orbit_eV": 4.74, "dimensions_of_bonding": 3, "is_polar": false, "nearest_neighbours_Å": {"K–Cl": 3.18, "Fr–Cl": 3.45}, "neighbours": {"Fr1": "6 Cl (2 at 3.48, 2 at 3.50 and 2 at 3.57 Å) [FrCl₆ octahedron, angles 84 to 95°]", "Fr2": "6 Cl (2 at 3.45, 2 at 3.49 and 2 at 3.55 Å) [FrCl₆ octahedron, angles 85 to 95°]", "K": "6 Cl (4 at 3.18 and 2 at 3.47 Å) [KCl₆ octahedron, angles 82 to 98°]", "Cl1": "4 Fr at 3.45 Å and 2 K at 3.47 Å", "Cl2": "2 K at 3.18 Å and 4 Fr (2 at 3.49 and 2 at 3.57 Å)", "Cl3": "6 Fr (2 at 3.48, 2 at 3.50 and 2 at 3.55 Å)"}, "lowest_mixture_of_other_formulas": [{"formula": "FrCl", "space_group": "Pm-3m", "share_of_atoms": 0.8, "formation_energy_eV_per_atom": -2.266, "structure_is_by_analogy": true}, {"formula": "KCl", "space_group": "Fm-3m", "share_of_atoms": 0.2, "formation_energy_eV_per_atom": -2.288, "structure_is_from": "the Materials Project"}], "energy_above_that_mixture_meV_per_atom": 55}, "structure": {"cell": {"a": 4.798, "b": 6.932, "c": 24.755}, "sites": [["Fr", "4i", 0, 0, 0.1913], ["Fr", "4i", 0, 0, 0.3997], ["K", "2a", 0, 0, 0], ["Cl", "2d", 0.5, 0, 0.5], ["Cl", "4j", 0.5, 0, 0.0843], ["Cl", "4j", 0.5, 0, 0.2943]], "relaxed_in": "r²SCAN+rVV10", "before_relaxation": {"source": "a guess, made by putting other elements into another crystal's structure, with its cell estimated from like compounds, by learned potentials and a fit to DFT's volumes", "space_group": "Immm", "cell": {"a": 4.921, "b": 7.022, "c": 24.799}, "sites": [["Fr", "4i", 0, 0, 0.1934], ["Fr", "4i", 0, 0, 0.3999], ["K", "2a", 0, 0, 0], ["Cl", "2d", 0.5, 0, 0.5], ["Cl", "4j", 0.5, 0, 0.0876], ["Cl", "4j", 0.5, 0, 0.2958]]}}, "notes_on_the_results": {"notes": ["The relaxed crystal is itself among the listed phases, one built by analogy with a form of Cs₄KCl₅.", "No moments survive from a start with parallel spins.", "The band gap is direct, at Γ."]}, "run_times": {"relaxation_and_ground_state": ["The learned potential PET-MAD, first guess at the structure, which DFT may not use (10 atoms): 10 s on 4 vCPUs (Intel Xeon).", "r²SCAN+rVV10 single point, 2 runs (10 atoms): 43 s (15 k-points) and 92 s (25 k-points, spin-polarised) on 4 vCPUs (Intel Xeon).", "r²SCAN+rVV10 relaxation (10 atoms, 25 k-points, 8 steps): 3.2 min on 4 vCPUs (Intel Xeon).", "r²SCAN+rVV10 relaxation (10 atoms, 96 k-points, 2 steps): 28 s on 16 vCPUs (Intel Xeon).", "r²SCAN+rVV10 single point with band energies (10 atoms, 25 k-points, bands at 36 k-points): 14 s on 16 vCPUs (Intel Xeon).", "r²SCAN+rVV10 single point with band energies (10 atoms, 25 k-points, bands at 14 k-points): 41 s on 4 vCPUs (Intel Xeon).", "r²SCAN+rVV10+SOC single point with band energies, 2 runs (10 atoms, 15 k-points): 45 s (bands at 8 k-points) and 5.5 min (with a search for the band edges over many further k-points) on 16 vCPUs (Intel Xeon).", "Together these used 2.3 vCPU-hours."]}}